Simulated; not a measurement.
{"material": "amorphous B₅₁C₄₉ at 1.772 g/cm³", "nominal_atomic_percent": {"B": 51.0, "C": 49.0}, "how_its_cells_were_made": "Learned potentials (NEPs) cooled 6 melts of about 100 atoms (starting temperature 3000 to 3500 K) at 6.6 to 7.6 K/ps, at the stated density. Of several coolings of each, the amorphous one of lowest energy was annealed by the learned potential PET-MAD. The amorphous ones were 6 from NEP89. VASP, in r²SCAN+rVV10 without spin, then relaxed each glass's atoms at 0 K. Springs hindered gas molecules from forming while it was hot. The density is an input. So fast a quench leaves far more dangling bonds than a real film has, and the composition may really crystallise or unmix.", "cell": "Number 1 of 6. One cell's values scatter about the glass's.", "atoms_in_the_cell": {"B": 50, "C": 48}, "structure": {"method": "A learned potential's quench, last relaxed in r²SCAN+rVV10 by our DFT code.", "cubic_cell_side_angstrom": 10.154, "positions_angstrom": {"B": [[3.33, 2.16, 9.68], [5.84, 1.74, 6.99], [5.32, 9.25, 1.16], [4.89, 9.12, 7.78], [2.63, 0.37, 1.91], [5.86, 5.17, 6.37], [5.65, 1.89, 8.76], [7.23, 3.5, 4.33], [0.3, 0.91, 7.23], [2.75, 6.96, 1.62], [5.46, 3.82, 3.97], [4.72, 4.46, 10.11], [1.5, 4.53, 2.22], [9.14, 9.43, 2.26], [9.18, 7.6, 3.92], [3.22, 5.74, 3.75], [6.18, 2.59, 0.23], [0.12, 7.26, 1.66], [8.27, 6.2, 0.3], [9.15, 3.73, 1.99], [5.43, 5.63, 3.83], [9.34, 2.14, 5.34], [4.35, 7.81, 2.8], [2.89, 2.34, 6.8], [4.82, 6.59, 8.24], [6.9, 5.27, 2.29], [4.47, 2.59, 6.05], [2.13, 3.47, 4.52], [4.18, 4.97, 1.52], [7.73, 1.45, 1.77], [4.36, 1.01, 6.55], [6.77, 2.98, 7.82], [4.99, 3.58, 8.04], [6.53, 3.49, 2.58], [3.6, 4.94, 6.21], [4.54, 7.33, 5.62], [0.28, 1.46, 2.0], [5.64, 6.53, 0.6], [1.98, 1.71, 0.62], [7.76, 5.22, 4.23], [8.68, 6.32, 5.01], [7.55, 7.72, 1.92], [3.4, 0.65, 0.35], [9.47, 1.71, 0.0], [5.11, 1.43, 2.31], [9.08, 8.6, 7.98], [7.58, 1.78, 6.59], [4.01, 9.46, 2.94], [8.87, 6.99, 6.51], [3.67, 0.67, 8.79]], "C": [[5.41, 4.7, 2.56], [8.63, 7.18, 7.99], [8.33, 1.6, 9.06], [6.79, 9.1, 1.74], [7.04, 6.41, 1.28], [9.03, 7.89, 2.47], [0.79, 1.49, 9.77], [7.92, 6.32, 8.93], [1.53, 9.35, 1.91], [8.46, 1.03, 7.78], [6.42, 4.45, 7.64], [4.38, 7.22, 1.29], [1.86, 3.14, 2.96], [9.39, 7.66, 5.32], [5.07, 0.58, 8.0], [4.69, 6.18, 6.69], [4.63, 1.5, 3.77], [9.11, 2.23, 1.54], [4.49, 6.87, 4.06], [7.76, 10.07, 1.96], [0.05, 4.82, 1.61], [0.31, 10.08, 2.08], [4.32, 0.29, 1.57], [2.78, 5.48, 2.19], [1.73, 2.48, 5.72], [4.53, 8.79, 6.25], [5.54, 5.65, 9.48], [9.71, 5.96, 0.97], [1.21, 1.31, 8.44], [4.69, 2.98, 9.57], [7.95, 4.24, 2.97], [0.5, 1.84, 5.95], [7.96, 2.43, 5.22], [1.54, 7.93, 1.71], [1.88, 1.91, 2.21], [6.35, 4.87, 4.91], [9.35, 10.0, 7.59], [6.33, 2.21, 1.73], [4.32, 10.0, 5.56], [2.8, 4.83, 4.89], [4.87, 8.16, 0.13], [3.85, 3.67, 7.01], [4.25, 0.17, 4.18], [7.15, 2.42, 9.25], [2.57, 1.62, 8.16], [4.7, 2.63, 4.54], [4.77, 8.02, 8.88], [6.76, 5.46, 8.68]]}}, "density": {"method": "It's an input.", "g_per_cm3": 1.77}, "pressure": {"method": "The static pressure at that density, in r²SCAN+rVV10 by our DFT code.", "known_error": "It was within 1.5 GPa of VASP's in 19 films. It depends on the quench, and isn't a prediction of a deposited film's stress.", "gpa": -3.4}, "thermal_conductivity": {"method": "Calculated by the harmonic theory of Allen and Feldman, in r²SCAN+rVV10 without spin, by our plane-wave PAW DFT code. That relaxed the cell's atoms again at its volume, to 0.003 eV/Å, and found its force constants by perturbation theory, at 500 eV and the k-point (¼, ¼, ¼). They were interpolated to 4×4×4 wavevectors. The long-ranged forces of the Born charges are left out in this cell, where the filled and empty levels at that k-point, which may be a defect's, lie within 0.5 eV, and the levels there are smeared by 0.05 eV. A mode's diffusivity sums its couplings to the others by the heat flux, and we gave that sum's delta function a Gaussian's standard deviation of 2.3 meV, which is four spacings of the lower half of the modes. The modes have Bose–Einstein statistics, and the structure is frozen at every temperature. Anharmonicity, the long free paths of sound waves, any electrons' heat and a film's interfaces are left out.", "known_error": "It failed its check, and can read far too low. For 17 films of silicon nitride, silicon and carbon at room temperature, it gave a median 0.7 of the measured value, and 0.4 to 1.0 for eight in ten. It told them apart no better than one constant does. Hydrogenated silicon came out at a third of the measured value, and a bulk diamond-like carbon at under a tenth. Three carbon films read 0.8 to 1.5 at room temperature, and 0.4 to 0.9 at 100 K.", "cautions": ["Some of these results are doubtful; see the notes after them."], "at_300_k_w_per_m_k": 1.39, "along_x_y_and_z_at_300_k_w_per_m_k": [1.25, 1.35, 1.56], "by_temperature_w_per_m_k": {"100 K": 0.393, "150 K": 0.688, "200 K": 0.964, "250 K": 1.2, "300 K": 1.39, "400 K": 1.65, "500 K": 1.82, "600 K": 1.93}, "notes_on_the_results": {"cautions": ["In this cell, halving or doubling the Gaussian changes the value at 100 K by 15%."]}}, "notes_on_the_results": {"remarks": ["The cells that count have small voids, as 3% of their volume lies over 2.5 Å from any atom."]}, "run_times": ["r²SCAN+rVV10 relaxation, perturbation theory and Allen–Feldman sums in our DFT code (98 atoms): 339 s on 16 vCPUs (AMD EPYC)."]}